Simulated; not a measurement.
{"formula": "Au2Al2SeS3", "space_group": "C2", "property": "band gap", "method": {"name": "HSE06, without phonons or spin–orbit coupling, but for the values that name the coupling", "program": "dft", "known_error": "In our tests on 150 semiconductors to which it gave 1 to 4 eV, HSE06 missed the measured gap by 0.3 eV on average, and was up to about 1 eV too narrow in ionic ones."}, "notes": ["HSE06's band edges were sought on its k-mesh, at points where the ground state's bands lie at or near their edges, and where its own levels pointed to a narrower gap. So a place that symmetry doesn't fix is usually taken from those bands, and is only rough.", "The change that spin–orbit coupling makes to the gap is from HSE06 made self-consistent with it.", "In our tests on 16 gaps under 4 eV, HSE06 with the coupling was 0.2 eV narrower than measured on average, and it can be 1 eV narrower in an ionic crystal.", "Coordinates of k are in the reciprocal axes of the conventional cell."], "caution": "The crystal's structure or ground state is in some doubt; see the notes after the results.", "values": {"band_gap_eV": 2.7, "gap_type": "indirect", "valence_top_at": "zone-boundary point k = (1, 0, 0)", "conduction_bottom_at": "near k = (0, 0.06, 0)", "least_direct_gap_eV": 3.15, "least_direct_gap_at": "zone-boundary point k = (1, 0, 0)", "band_gap_with_spin_orbit_eV": 2.57, "least_direct_gap_with_spin_orbit_eV": 3.02}, "structure": {"cell": {"a": 11.872, "b": 5.815, "c": 5.837, "beta": 119.7}, "sites": [["Au", "4c", 0.1319, 0, 0.7208], ["Al", "4c", 0.1319, 0.4959, 0.3624], ["Se", "2a", 0, 0.2568, 0], ["S", "2b", 0, 0.6758, 0.5], ["S", "4c", 0.2709, 0.2901, 0.7336]], "relaxed_in": "r²SCAN", "starting_structure": "a calculated one from the Open Quantum Materials Database"}, "ground_state": {"method": "r²SCAN", "program": "dft", "energy_above_hull_meV_per_atom": 116, "band_gap_eV": 2.24, "band_gap_with_spin_orbit_eV": 2.1, "magnetic_order": "none"}, "notes_on_the_results": {"notes": ["The remaining notes are on the crystal's structure and ground state.", "The crystal's relaxation moved far from the starting structure."]}, "run_times": {"this_property": ["HSE06 single point with band energies, 2 runs (8 atoms): 9 s (3×3×3 k-mesh, bands at 4 k-points) and 12 s (60 k-points, bands at 8 k-points) on 16 vCPUs.", "HSE06+SOC single point with band energies (8 atoms, 3×3×3 k-mesh, bands at 4 k-points): 42 s on 16 vCPUs (AMD EPYC).", "Together these used 17 vCPU-minutes."]}}